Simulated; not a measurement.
{"formula": "BaCeV2O8", "space_group": "P-3m1", "property": "orbital make-up of the electronic states", "method": {"name": "r²SCAN, with Löwdin's projections of the states", "program": "our DFT code", "known_error": "In our tests on 61 crystals, our DFT code and VASP agreed within 0.05 eV on a centre and 1 point on a share nine times in ten, but another choice of orbitals often changes a share by 10 to 60% of itself, and typically moves a centre by 0.1 eV, or by 0.3 for an early metal's d and 0.7 for a metal's p."}, "notes": ["Our DFT code projects the states on free atoms' orbitals, made orthogonal by Löwdin's method, and our own script averages over energy, so counts and shares are approximate.", "A shell's centre is the mean energy of the middle 80% of its filled states, over all its element's atoms, and its marks are the means around their 10% and 90% points. Its count includes its share of the bonds, so a formally empty shell has one too.", "What a shell has below the lowest energy that is counted, as in the 2s bands of N, O and F, is left out, so its count can be short.", "Energies are from the valence-band top, and states are counted down to −12 eV, or −17 for Ba 5p. A shell may have gaps between its marks, so its centre is a mean and needn't be a level. Weight in a distant band can pull a mark far out, and the centre too.", "The shares of the highest filled and the lowest empty state are means over any states that are degenerate with them. Those within 0.3 eV can differ, since a flatter band nearby can outweigh that state.", "The rest of the states lies in shells that aren't named, such as most elements' outer s, or in no orbital, as between the atoms. Most metals' empty p shells aren't projected on, so their neighbours' counts and shares take in part of that weight.", "The empty d shell of Ba is projected on for the shares, and not for the counts.", "The d shells of Ba and Ce are wide enough to take in part of the neighbours' states, so their weight in the filled states can be too high.", "These states are calculated without spin–orbit coupling, which would split Ba 5p and Ce 4f.", "The remaining notes are on the crystal's structure and ground state.", "In our tests on thirteen oxides of pentavalent V, the gap in r²SCAN was from 13% narrower than the measured one to 30% wider, and more often wider."], "structure": {"cell": {"a": 5.722, "c": 7.555}, "sites": [["Ba", "1a", 0, 0, 0], ["Ce", "1b", 0, 0, 0.5], ["V", "2d", "1/3", "2/3", 0.2303], ["O", "2d", "1/3", "2/3", 0.0133], ["O", "6i", 0.1675, 0.8325, 0.3028]], "relaxed_in": "r²SCAN", "starting_structure": "a calculated one from the Alexandria database"}, "values": {"filled_shells": {"Ba 5p": {"electrons_per_atom": 5.9, "centre_eV": -10.16, "lower_mark_eV": -10.2, "upper_mark_eV": -9.8}, "Ce 5d": {"electrons_per_atom": 1.3, "centre_eV": -2.76, "lower_mark_eV": -3.6, "upper_mark_eV": -1.0}, "Ce 4f": {"electrons_per_atom": 0.9, "centre_eV": -1.49, "lower_mark_eV": -2.6, "upper_mark_eV": -0.4}, "V 3d": {"electrons_per_atom": 2.9, "centre_eV": -2.71, "lower_mark_eV": -3.5, "upper_mark_eV": -1.9}, "O 2p": {"electrons_per_atom": 4.8, "centre_eV": -1.68, "lower_mark_eV": -3.2, "upper_mark_eV": -0.3}}, "shares_within_0.3_eV_of_the_valence_band_top_percent": {"O 2p": 96, "Ce 4f": 1, "V 3d": 1, "the rest": 1}, "shares_within_0.3_eV_of_the_conduction_band_bottom_percent": {"Ce 4f": 95, "O 2p": 2, "V 3d": 2}, "shares_of_the_highest_filled_state_percent": {"O 2p": 99, "the rest": 1}, "shares_of_the_lowest_empty_state_percent": {"Ce 4f": 100}}, "ground_state": {"method": "r²SCAN", "program": "our DFT code", "energy_above_hull_meV_per_atom": 30, "magnetic_order": "none"}, "notes_on_the_results": {"notes": ["The highest energy at which Ba 5p holds most of the states is −10.09 eV, and the next band begins 6.35 eV above that."]}, "run_times": {"this_property": ["Our DFT code, r²SCAN single point with density of states, 2 runs (12 atoms, 100 k-points, 968-point k-mesh for the density of states): 8 to 16 s each on 16 vCPUs.", "Of these, the runs added for the analysis of the shells (methods run: r²SCAN) used 4.3 vCPU-minutes.", "Of these, the runs added for the analysis of the band edges (methods run: r²SCAN) used 2.1 vCPU-minutes.", "A calculation may also rest on runs that weren't added for it."]}}